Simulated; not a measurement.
{"material": "amorphous As₃₀Ga₅Te₆₅", "family": "selector and phase-change alloys", "design": {"base": "Te", "second": "As", "second_percent": 30, "third": "Ga", "third_percent": 5, "fourth": null, "fourth_percent": 0}, "nominal_atomic_percent": {"As": 30.0, "Ga": 5.0, "Te": 65.0}, "method": "One cell of this glass, which learned potentials quenched from the melt and DFT then relaxed. One cell's values scatter about the glass's. The melts were cooled under a load, which was chosen to bring six trial glasses near their measured densities. So fast a quench leaves more disorder than a real glass has, and the composition may really crystallise or unmix. VASP then calculated the cells in r²SCAN+rVV10 at one k-point, without spin. A cell counts as relaxed if no force is over 0.15 eV/Å. A learned potential proposes how the ions follow a strain or a field, and directions in which it slides are pinned. That can leave one cell's modulus a fifth too high. The moduli are Voigt's averages, an upper bound. Neighbours are counted within 0.4 Å of the sum of their covalent radii but not across four-membered rings, and their means are over the atoms. The mean bond length averages each kind of bond's median. The formation energy is from the elements' crystals and molecules, whose runs had their own cutoff and k-meshes, with no correction. The electrons' responses are plain r²SCAN's. The spectrum is of independent electrons on a finer mesh, with the empty bands raised by HSE06's shift. Tauc's line is fitted where α is 100,000 to 400,000 per cm. The index is at 1550 nm, from that spectrum alone. The index leaves out the defects' absorption, below the Tauc gap or under 0.25 eV in r²SCAN. A nearly gapless cell's index can be a fifth from the others'.", "check_against_measurements": {"summary": "Against measurements on chalcogenide films and glasses, this method's mean error, and its root-mean-square error in a change, were: density 3% low and 4% (32 cases, and 1 with no value); Young's modulus 14% low and 20% (32 cases); index 7% high and 11% (18 cases); dielectric constant κ 4% high and 24% (8 cases, and 2 with no value); Tauc gap 22% low and 29% (27 cases). Over amorphous materials of all sorts, they were 1% high and 2% for 50 bond lengths, and 1% high and 13% for 53 coordination numbers. Between like materials the Tauc gap did no better than predicting no change. There were too few cases to judge dielectric constant κ. No formation energy or thermal conductivity was compared.", "properties": {"density": {"bar": "met", "least_change_taken_as_resolved": "10%"}, "Young's modulus": {"bar": "missed, with an error in a change of 20%, against a bar of 13% and 44% for predicting no change", "least_change_taken_as_resolved": "22%"}, "refractive index": {"bar": "missed, with an error in a change of 11%, against a bar of 3.5% and 22% for predicting no change", "least_change_taken_as_resolved": "13%"}, "mean bond length": {"bar": "missed, with an error in a change of 2.7% among films, against a bar of 2% and 22% for predicting no change", "least_change_taken_as_resolved": "4%"}, "mean coordination number": {"bar": "missed, with an error in a change of 13% (15% among films), against a bar of 10% and 69% for predicting no change", "least_change_taken_as_resolved": "17%"}}, "failed": {"Tauc gap, between like materials": "an error in a change of 29%, against a bar of 9% and 24% for predicting no change"}}, "atoms_in_the_cell": {"As": 31, "Ga": 5, "Te": 67}, "density_g_per_cm3": 5.435, "youngs_modulus_gpa": 19.809, "mean_coordination": 2.485, "mean_bond_length_angstrom": 2.675, "formation_energy_ev_per_atom": 0.065, "bulk_modulus_gpa": 15.727, "shear_modulus_gpa": 7.678, "failures": [], "structure_from_the_learned_potential": {"cubic_cell_side_angstrom": 14.96, "positions_angstrom": {"As": [[2.151, 9.322, 0.607], [5.458, 1.119, 10.747], [9.132, 5.499, 2.448], [4.794, 12.732, 4.435], [1.115, 13.701, 9.934], [9.286, 14.261, 7.997], [3.165, 1.164, 2.432], [10.67, 4.12, 4.293], [0.035, 0.024, 11.769], [6.09, 10.572, 8.966], [10.9, 6.04, 11.923], [10.095, 6.577, 0.416], [11.195, 10.24, 10.3], [13.177, 11.936, 8.561], [14.448, 13.95, 8.032], [5.5, 7.074, 8.92], [4.077, 13.482, 7.992], [1.029, 7.131, 0.922], [12.744, 14.198, 11.18], [11.867, 12.198, 1.095], [11.33, 11.589, 6.981], [10.952, 9.374, 7.988], [5.806, 14.051, 6.278], [2.449, 13.474, 4.713], [7.622, 3.797, 1.455], [7.506, 6.708, 3.862], [12.827, 0.524, 9.038], [6.496, 4.792, 8.81], [13.062, 8.651, 10.584], [5.581, 10.19, 2.204], [0.013, 10.537, 7.705]], "Ga": [[6.496, 3.387, 5.302], [2.067, 3.618, 0.113], [13.078, 6.627, 3.327], [13.86, 10.025, 13.818], [9.313, 0.675, 11.361]], "Te": [[5.926, 14.015, 2.483], [14.699, 1.832, 5.534], [0.688, 4.219, 6.769], [9.933, 6.569, 9.547], [9.084, 4.453, 12.925], [13.575, 14.303, 3.344], [5.012, 8.874, 12.909], [9.438, 12.438, 2.049], [5.36, 13.439, 10.271], [14.207, 7.279, 13.807], [7.359, 8.529, 7.829], [9.136, 1.826, 2.466], [11.8, 2.27, 6.174], [6.761, 6.484, 12.626], [11.507, 6.412, 5.408], [5.259, 4.543, 11.184], [14.944, 10.657, 1.207], [7.461, 1.183, 8.209], [2.73, 1.066, 5.246], [14.809, 11.177, 5.172], [2.098, 0.979, 8.963], [8.94, 8.879, 4.159], [11.981, 8.161, 1.534], [1.059, 7.257, 11.597], [6.227, 7.815, 1.299], [11.469, 11.126, 13.708], [4.07, 9.624, 10.461], [4.174, 2.063, 14.686], [1.782, 5.369, 4.487], [12.564, 14.759, 0.75], [7.14, 1.112, 12.769], [12.167, 10.511, 4.727], [9.56, 2.548, 9.544], [3.216, 9.329, 3.033], [3.113, 5.967, 0.005], [1.571, 4.464, 11.427], [7.874, 12.463, 6.63], [1.88, 13.778, 2.108], [13.513, 8.319, 7.929], [1.719, 6.832, 8.413], [3.924, 7.406, 6.87], [6.461, 9.966, 4.706], [4.355, 12.777, 0.237], [14.927, 10.413, 11.379], [0.322, 7.684, 4.35], [5.462, 4.013, 2.964], [9.28, 8.765, 11.41], [0.03, 3.497, 13.463], [6.661, 11.857, 13.782], [8.347, 8.7, 14.734], [8.346, 5.101, 6.012], [11.515, 0.879, 12.821], [3.184, 1.272, 12.21], [12.188, 4.994, 8.325], [7.813, 1.131, 4.819], [8.358, 13.806, 14.793], [3.961, 10.864, 7.412], [11.239, 14.858, 4.72], [9.249, 13.207, 10.375], [12.152, 3.793, 10.877], [12.9, 4.04, 2.621], [0.958, 2.556, 2.163], [2.607, 12.025, 12.785], [4.777, 3.447, 7.309], [0.452, 13.35, 13.85], [14.682, 2.408, 9.592], [11.314, 3.962, 0.26]]}}, "structure_relaxed_by_dft": {"cubic_cell_side_angstrom": 15.079, "positions_angstrom": {"As": [[2.063, 9.323, 0.767], [5.559, 1.231, 10.605], [9.115, 5.527, 2.748], [5.088, 12.905, 4.398], [1.152, 13.849, 9.983], [9.503, 14.41, 7.947], [3.037, 1.046, 2.278], [10.924, 4.014, 4.325], [0.141, 0.095, 11.858], [5.918, 10.696, 9.291], [11.044, 6.165, 11.756], [9.945, 6.879, 0.871], [11.251, 10.328, 10.444], [13.236, 12.153, 8.777], [14.563, 14.118, 8.119], [5.402, 7.154, 9.003], [4.214, 13.682, 7.984], [0.958, 7.099, 0.998], [12.895, 14.4, 11.302], [11.905, 12.122, 1.221], [11.471, 11.815, 7.101], [11.062, 9.596, 8.08], [6.01, 14.172, 6.324], [2.707, 13.501, 4.74], [7.577, 4.02, 1.473], [7.443, 6.688, 4.106], [13.012, 0.648, 9.169], [6.527, 4.889, 8.842], [13.133, 8.711, 10.755], [5.524, 10.287, 2.571], [15.057, 10.704, 7.994]], "Ga": [[6.385, 3.369, 5.313], [2.053, 3.513, 0.046], [13.151, 6.655, 3.428], [13.89, 9.969, 14.016], [9.48, 0.773, 11.403]], "Te": [[6.139, 14.524, 2.64], [14.896, 1.738, 5.556], [0.797, 4.091, 6.705], [10.113, 6.681, 9.373], [9.147, 4.647, 12.753], [13.82, 14.196, 3.405], [4.662, 8.781, 13.027], [9.42, 12.636, 1.976], [5.728, 13.691, 10.139], [14.322, 7.264, 13.938], [7.256, 8.714, 8.045], [8.994, 1.887, 2.172], [12.079, 2.251, 6.261], [6.625, 6.621, 12.627], [11.478, 6.377, 5.45], [5.341, 4.543, 11.253], [14.941, 10.665, 1.269], [7.747, 1.3, 8.133], [2.821, 1.019, 5.042], [14.99, 11.357, 5.431], [2.227, 0.927, 8.926], [8.851, 8.853, 4.454], [12.015, 8.276, 1.69], [1.021, 7.351, 11.656], [6.125, 8.164, 1.14], [11.535, 11.146, 13.906], [3.848, 9.685, 10.541], [4.251, 2.133, 14.59], [1.731, 5.343, 4.382], [12.789, 14.597, 0.831], [7.171, 1.002, 12.671], [12.412, 10.549, 4.97], [9.84, 2.61, 9.56], [3.149, 9.257, 3.183], [3.071, 5.897, 0.17], [1.633, 4.587, 11.503], [8.038, 12.559, 6.725], [2.075, 13.579, 2.129], [13.568, 8.519, 8.067], [1.706, 6.622, 8.621], [3.796, 7.332, 6.958], [6.347, 9.792, 5.173], [4.498, 12.264, 0.461], [14.9, 10.549, 11.597], [0.276, 7.668, 4.432], [5.416, 4.091, 2.966], [9.315, 8.766, 11.365], [0.054, 3.479, 13.48], [6.72, 11.405, 13.718], [8.3, 9.246, 14.906], [8.222, 5.065, 6.112], [11.6, 0.881, 12.984], [3.245, 1.531, 12.062], [12.39, 5.002, 8.198], [7.704, 1.021, 4.53], [8.45, 13.508, 14.659], [3.975, 11.052, 7.55], [11.636, 14.74, 5.011], [9.508, 13.416, 10.372], [12.392, 3.914, 10.846], [12.905, 4.188, 2.519], [0.806, 2.277, 1.957], [3.309, 13.059, 12.985], [4.799, 3.436, 7.445], [0.683, 13.429, 13.823], [14.975, 2.456, 9.631], [10.895, 4.544, 15.018]]}}, "run_times": ["melt and quench on a learned NEP in LAMMPS, and an anneal on PET-MAD-S 1.6, 6 runs (97 to 103 atoms): 967 to 1,120 s each on 4 vCPUs (AMD EPYC).", "r²SCAN+rVV10 relaxation in VASP, 6 runs (97 to 103 atoms): 697 to 2,685 s each on 16 vCPUs (AMD EPYC).", "a step, with no result, 4 runs: 74 to 183 s each on 16 vCPUs (AMD EPYC, Intel Xeon).", "r²SCAN+rVV10 elastic constants in VASP, 6 runs (97 to 103 atoms): 1,058 to 2,227 s each on 16 vCPUs (AMD EPYC).", "HSE06 levels in VASP, 4 runs (97 to 103 atoms): 197 to 767 s each on 16 vCPUs (AMD EPYC, Intel Xeon).", "r²SCAN optical spectrum in VASP, 4 runs (97 to 103 atoms): 695 to 945 s each on 16 vCPUs (AMD EPYC)."]}